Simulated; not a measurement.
{"capacitor": "A film of polar (Pca2₁) ZrO₂ (001), 8 cation planes thick, at the polar bulk's lattice, between W(110) electrodes", "model": "It's a periodic stack at 0 K, which starts as one domain with abrupt, coherent interfaces, though the search may move their outermost anions. One slab of the electrode joins the film's top to the next image's bottom, which shorts the capacitor. The cell's area is 80.0 Å², each plane has 6 of the film's cations, and the electrodes are strained onto it. Unless a change is named, the film starts stoichiometric, with each face ending in half of a plane of O, one for each outermost cation. Polarisation is counted from the cubic fluorite's, with every O kept between its two planes of cations.", "method": "Plane-wave PAW DFT in VASP 6.6.1 at 520 eV, with 2 irreducible k-points, Gaussian smearing of 0.15 eV and no spin. For each face the learned potential PET-MAD proposed structures, from a basin-hopping search of the registry and the outermost atoms' places, at one orientation of the electrode. Where it found several low ones, they were ranked by three DFT steps each, in a film of 6 cation planes whose middle was held as in the bulk. The whole stack's atoms and its third cell vector were then relaxed in r²SCAN+rVV10, with PET-MAD proposing the steps. Every other method is a single point on that structure. A barrier is the distance from the Fermi level to the film's band edge, extrapolated to its outermost cations along the straight line of the electrostatic potential at its middle's atoms, whose slope is the field. In a polar (001) fluorite that line is fitted with a tail from each face, which falls to 31% a plane, so its field is the one that the middle would have without the faces' distortions. r²SCAN+rVV10's edges are those of a crystal that repeats the film's middle, on a Γ-centred mesh and without spin–orbit coupling. Each other method's edges are those, moved by its difference from r²SCAN+rVV10 in the bulk. r²SCAN+rVV10, PBEsol, LDA and RPBE, whose gaps are too small, are each self-consistent in the whole stack, as is TASK, whose gap is wider. The values with HSE06's edges keep r²SCAN+rVV10's potential and Fermi level in the stack. The polarisation is the Berry phase of the crystal that repeats the middle, and the displacement field adds the electrons' response to the film's field, by PBEsol's optical permittivity. A layer's offset is null where it lacks a fifth or more of the bulk's anions. A contact is a pair within 1.2 times the sum of its covalent radii, and isn't a bond where anions lie between two metals.", "known_errors": "These ideal interfaces miss our marks against measured ones, which are rough, oxidised and full of defects. Our 52 barriers with HSE06's edges are a mean of 0.6 eV (28%) off, counting three that we couldn't calculate as wholly wrong, and their changes between electrodes 0.47 eV (94%), with 71% of signs right. In GaN the Fermi level always came out too near the valence band, by up to 1.2 eV. In our own tests, HSE06 in the whole stack differed from its edges alone by a mean of 0.15 eV, and by up to 0.7 (25%). An electrode twice as thick moved two stacks' barriers by up to 0.07 eV (3%), and Quantum ESPRESSO matched VASP's PBEsol barriers to a mean of 0.01 eV (under 1%). The barriers' changes on switching also miss our mark. Eight are a mean of 0.7 eV (130%) from measured ones, which is worse than guessing no change. SrRuO₃'s screening length on BaTiO₃ is 2.1 and 3.4 times two measured ones. An electrode twice as thick moved two stacks' changes by 0.05 eV (14 and 10%). Faces of nearly the same energy can have very different barriers, and the search can miss a lower one. Between HfO₂, Hf₀.₅Zr₀.₅O₂ and ZrO₂ on one electrode, beyond the usual shift between those films, 30% of the barriers differed by over 0.25 eV (14% of their mean), and the worst by 2.5 eV, which can reverse the change on switching. So such a difference may come from the face that was found, and not from the film or electrode.", "numerical_checks": "The relaxation took 6 DFT points, and left a largest force of 0.029 eV/Å. With the faces' tails fitted, r²SCAN+rVV10's voltage across the film, as the top's barrier less the bottom's, is 0.34 V, where a plain line gives 0.13. A single point with spin ended with no moment over 0.05 µB. A finer k-mesh moves PBEsol's barriers by up to 0.012 eV (0.3% of its gap), and the voltage across the film from 0.324 to 0.346 V (by 7%).", "the_film's_bulk": {"lattice": "stress-free", "atoms_in_its_cell": 12, "that_cell's_r²SCAN+rVV10_edges_A": [5.269, 5.059, 5.081], "angles_deg": [90.0, 90.0, 90.0], "gaps_eV": {"r²SCAN+rVV10": 4.39, "PBEsol": 3.83, "LDA": 3.79, "RPBE": 3.93, "TASK": 5.1, "HSE06": 5.53}, "the_polar_phase's_r²SCAN+rVV10_polarisation_across_the_film_uC_per_cm2": 54.3, "its_PBEsol_optical_permittivity": 5.43}, "the_electrodes": {"crystal": "bcc W", "face": "W(110)", "r²SCAN+rVV10_bulk_a_b_c_A": [3.153, 3.153, 3.153], "principal_strains_to_fit_the_film_percent": [2.6, 0.8], "atomic_planes": 5, "atoms_in_its_first_plane": {"W": 11}}, "on_switching": {"about": "The downward state is the upward one inverted. Each polarity has its own lowest interfaces, so these include any change in their bonding or registry, which a real electrode may not follow. The effective screening length is ε₀ times the barrier's change over the displacement field's, and is negative where that bonding outweighs the imperfect screening.", "either_electrode": {"electron_barrier_with_the_polarisation_pointing_away_less_towards_it_eV": {"r²SCAN+rVV10": -0.34, "PBEsol": -0.32, "LDA": -0.32, "RPBE": -0.34, "TASK": -0.37, "the_methods_agree_in_sign": "yes", "PBEsol_on_a_finer_k-mesh": -0.35}, "r²SCAN+rVV10_effective_screening_length_A": -0.026}}, "polarised_upwards": {"outcome": "It stays polar, with 105% of the bulk's polarisation across its middle.", "between_the_outermost_cation_planes_A": 17.69, "barriers_at_the_bottom_and_top_eV": {"HSE06's edges on r²SCAN+rVV10's line-up": {"for_electrons": [1.99, 2.34], "for_holes": [3.56, 3.22]}, "r²SCAN+rVV10": {"for_electrons": [1.58, 1.93], "for_holes": [2.83, 2.49]}, "PBEsol": {"for_electrons": [1.32, 1.64], "for_holes": [2.53, 2.21]}, "LDA": {"for_electrons": [1.28, 1.59], "for_holes": [2.53, 2.22]}, "RPBE": {"for_electrons": [1.37, 1.71], "for_holes": [2.58, 2.24]}, "TASK": {"for_electrons": [1.89, 2.26], "for_holes": [3.23, 2.86]}, "PBEsol_on_a_finer_k-mesh": {"for_electrons": [1.31, 1.66], "for_holes": [2.54, 2.19]}}, "upward_field_in_the_film_MV_per_cm": {"r²SCAN+rVV10": 1.9, "PBEsol": 1.8, "LDA": 1.8, "RPBE": 1.9, "TASK": 2.1}, "r²SCAN+rVV10_in_the_middle": {"upward_polarisation_of_its_structure_at_no_field_uC_per_cm2": 57.3, "upward_displacement_field_uC_per_cm2": 58.2, "strain_across_the_film_percent": -0.3}, "r²SCAN+rVV10_cation_planes_from_the_bottom": {"height_A": [0.0, 2.51, 5.06, 7.6, 10.13, 12.66, 15.19, 17.69], "cations'_offset_above_their_layer's_anions_A": [null, 0.28, 0.3, 0.3, 0.31, 0.31, 0.31, null], "that_offset_in_the_bulk_A": [0.29, 0.29, 0.29, 0.29, 0.29, 0.29, 0.29, 0.29], "states_at_the_Fermi_level_per_eV_and_cation": [0.089, 0.0054, 0.00025, 2e-05, 4.7e-05, 0.00056, 0.0079, 0.19], "cations'_mean_Bader_charge_e": [2.46, 2.68, 2.68, 2.68, 2.68, 2.68, 2.67, 2.29]}, "r²SCAN+rVV10_interfaces": {"bottom": {"outermost_cations_to_the_electrode's_first_plane_A": 2.8, "that_plane's_buckling_A": 0.24, "outermost_non-metals'_heights_beyond_those_cations_A": {"O": [1.18, 1.21, 1.24, 1.28, 1.38, 1.41]}, "contacts_from_the_film_to_the_electrode": [{"pair": "O–W", "per_nm2": 17.5, "shortest_and_mean_A": [2.04, 2.15]}, {"pair": "Zr–W", "per_nm2": 28.8, "shortest_and_mean_A": [2.99, 3.46]}], "Bader_charge_of_the_electrode's_nearer_half_e_per_nm2": 3.1, "outermost_non-metals'_mean_Bader_charges_e": {"O": -1.25}, "search": "PET-MAD relaxed 192 structures, and DFT tried 4. In J/m² over the chosen one they had 0.00, 0.00, 0.13, 0.08 in r²SCAN+rVV10, roughly, and 0.00, 0.00, 0.08, 0.11 on PET-MAD."}, "top": {"outermost_cations_to_the_electrode's_first_plane_A": 2.56, "that_plane's_buckling_A": 0.33, "outermost_non-metals'_heights_beyond_those_cations_A": {"O": [0.32, 0.35, 0.42, 0.48, 0.54, 0.94]}, "contacts_from_the_film_to_the_electrode": [{"pair": "O–W", "per_nm2": 8.8, "shortest_and_mean_A": [2.01, 2.08]}, {"pair": "Zr–W", "per_nm2": 28.8, "shortest_and_mean_A": [2.84, 3.26]}], "Bader_charge_of_the_electrode's_nearer_half_e_per_nm2": -0.02, "outermost_non-metals'_mean_Bader_charges_e": {"O": -1.26}, "search": "PET-MAD relaxed 192 structures, and DFT tried 4. In J/m² over the chosen one they had 0.00, 0.00, 0.11, 0.10 in r²SCAN+rVV10, roughly, and 0.00, 0.08, 0.10, 0.11 on PET-MAD."}}, "r²SCAN+rVV10_structure": {"formula": "O96Zr48W55", "cell_A": [[5.269, 0.0, 0.0], [0.0, 15.177, 0.0], [1.794, -2.558, 31.801]], "only_these_atoms_are_printed": "those from 0.7 Å inside the outermost cations' planes to 3.7 Å outside", "atoms_x_y_z_A": "W 3.23 8.29 -2.93; W 0.44 9.82 -2.89; W 3.70 5.72 -2.84; W 4.44 0.21 -2.84; W 1.36 4.41 -2.80; W 2.10 14.01 -2.78; W 1.51 1.54 -2.77; W 0.78 7.03 -2.76; W 4.09 2.78 -2.73; W 2.87 11.02 -2.71; W 5.13 12.36 -2.70; O 0.64 3.10 -1.41; O 3.23 4.21 -1.38; O 3.57 14.31 -1.28; O 0.60 8.55 -1.24; O 3.17 9.42 -1.21; O 0.82 13.44 -1.18; Zr 5.01 5.04 -0.04; Zr 2.36 7.74 -0.03; Zr 2.42 2.56 -0.01; Zr 2.49 12.72 0.00; Zr 4.99 10.08 0.03; Zr 5.12 15.06 0.05; O 3.35 6.05 0.66; Zr 5.24 2.49 17.65; Zr 2.72 5.14 17.65; Zr 2.66 15.10 17.67; Zr 0.12 7.71 17.69; Zr 0.06 12.80 17.71; Zr 2.78 9.88 17.75; O 2.08 7.06 18.00; O 4.73 5.80 18.04; O 0.69 0.61 18.11; O 3.28 1.80 18.16; O 4.09 11.32 18.23; O 1.43 11.39 18.62; W 2.09 7.29 20.09; W 4.87 5.77 20.09; W 0.67 0.31 20.11; W 3.15 1.76 20.17; W 4.03 11.39 20.27; W 1.28 12.78 20.27; W 1.49 9.99 20.28; W 4.41 8.63 20.29; W 3.60 14.14 20.30; W 2.56 4.48 20.40; W 0.21 3.12 20.42"}}, "run_times": ["r²SCAN+rVV10 relaxation of the film's bulk crystal in VASP (12 atoms): 608 s on 32 vCPUs (AMD EPYC).", "r²SCAN+rVV10, PBEsol, LDA, RPBE, TASK band edges of the film's bulk crystal in VASP (12 atoms): 92 s on 32 vCPUs (AMD EPYC).", "HSE06 band edges of the film's bulk crystal in VASP (12 atoms): 2,387 s on 32 vCPUs (AMD EPYC).", "r²SCAN+rVV10 Berry phases and PBEsol optical permittivity of the film's bulk crystal in VASP (12 atoms): 736 s on 32 vCPUs (AMD EPYC).", "r²SCAN+rVV10 relaxation of an electrode's bulk crystal in VASP (2 atoms): 181 s on 16 vCPUs (AMD EPYC).", "search for an interface's structure with the learned potential PET-MAD, 2 runs (127 atoms): 561 to 892 s each on 32 vCPUs (AMD EPYC, Intel Xeon).", "first relaxation of a capacitor with the learned potential PET-MAD, 8 runs (163 to 199 atoms): 16 to 21 s each on 8 vCPUs (AMD EPYC, Intel Xeon).", "r²SCAN+rVV10 relaxation of a capacitor in VASP, with steps from PET-MAD, 8 runs (163 to 199 atoms): 1,893 to 3,927 s each on 32 vCPUs (AMD EPYC, Intel Xeon).", "r²SCAN+rVV10 single point of a capacitor in VASP, with Bader charges by critic2 (199 atoms): 1,422 s on 32 vCPUs (AMD EPYC).", "PBEsol, LDA, RPBE single points of a capacitor in VASP (199 atoms): 1,298 s on 32 vCPUs (AMD EPYC).", "PBEsol single point of a capacitor in VASP (199 atoms): 1,374 s on 32 vCPUs (Intel Xeon).", "r²SCAN+rVV10 single point of a capacitor with spin in VASP (199 atoms): 2,866 s on 32 vCPUs (AMD EPYC).", "TASK single point of a capacitor in VASP (199 atoms): 1,784 s on 32 vCPUs (AMD EPYC).", "r²SCAN+rVV10 band edges and Berry phase of a crystal that repeats the film's middle in VASP (12 atoms): 105 s on 32 vCPUs (AMD EPYC)."]}